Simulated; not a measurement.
{"formula": "K5Tl3O", "space_group": "Cmcm", "property": "band gap", "method": {"name": "HSE06, without phonons or spin–orbit coupling, but for the values that name the coupling", "program": "dft", "known_error": "In our tests on 27 semiconductors to which it gave under 1 eV, HSE06 missed the measured gap by 0.2 eV on average."}, "notes": ["HSE06's band edges were sought on its k-mesh, at points where the ground state's bands lie at or near their edges, and where its own levels pointed to a narrower gap. So a place that symmetry doesn't fix is usually taken from those bands, and is only rough.", "The change that spin–orbit coupling makes to the gap is from HSE06 made self-consistent with it.", "In our tests on 16 gaps under 4 eV, HSE06 with the coupling was 0.2 eV narrower than measured on average, and it can be 1 eV narrower in an ionic crystal.", "Coordinates of k are in the reciprocal axes of the conventional cell.", "The remaining notes are on the crystal's structure and ground state.", "The ground state's band edges weren't searched for again with spin–orbit coupling, so its gap with that may be too wide. The ground state's two gaps alone don't show whether spin–orbit coupling has inverted the bands."], "caution": "Some of these results are doubtful; see the notes after them.", "values": {"band_gap_eV": 0.31, "gap_type": "indirect", "valence_top_at": "zone-boundary point k = (0, 0, 0.5)", "conduction_bottom_at": "near k = (0.4, 1, 0)", "least_direct_gap_eV": 0.41, "least_direct_gap_at": "near k = (0.44, 1, 0)", "band_gap_with_spin_orbit_eV": 0.42, "least_direct_gap_with_spin_orbit_eV": 0.54}, "structure": {"cell": {"a": 8.339, "b": 32.908, "c": 8.823}, "sites": [["K", "8f", 0, 0.0499, 0.0344], ["K", "8f", 0, 0.1803, 0.0337], ["K", "8g", 0.2004, 0.4933, 0.25], ["K", "8g", 0.2222, 0.7669, 0.25], ["K", "8g", 0.2542, 0.8714, 0.25], ["Tl", "8f", 0, 0.3157, 0.5579], ["Tl", "8f", 0, 0.4231, 0.539], ["Tl", "8g", 0.2131, 0.6258, 0.25], ["O", "4c", 0, 0.8241, 0.25], ["O", "4c", 0, 0.9895, 0.25]], "relaxed_in": "r²SCAN", "starting_structure": "a measured one from the Crystallography Open Database"}, "ground_state": {"method": "r²SCAN", "program": "dft", "energy_above_hull_meV_per_atom": 0, "band_gap_eV": 0.2, "band_gap_with_spin_orbit_eV": 0.29, "magnetic_order": "none"}, "notes_on_the_results": {"notes": ["That run has a finer k-mesh, on which the gap without the coupling is 0.29 eV.", "In so narrow a gap the coupling may have inverted the bands, which this calculation doesn't check."]}, "run_times": {"this_property": ["HSE06 single point with band energies, 4 runs (36 atoms): from 44 s (6 k-points, bands at 7 k-points) to 1.7 min (9 k-points, bands at 14 k-points) on 32 vCPUs (AMD EPYC), summing to 4.9 min.", "HSE06 single point with band energies, 2 runs (36 atoms, 6 k-points): 2.0 min (bands at 14 k-points) and 2.9 min (bands at 13 k-points) on 32 vCPUs.", "HSE06+SOC single point with band energies, 3 runs (36 atoms, 9 k-points): from 27 min (bands at 4 k-points) to 78 min (bands at 13 k-points) on 8 vCPUs, summing to 2.5 h.", "Together these used 26 vCPU-hours."]}}